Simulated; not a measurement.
{"formula": "RhPd3Si2", "space_group": "Pmc2_1", "property": "Bader charges", "method": {"name": "r²SCAN, with Bader's analysis of the density", "program": "our DFT code", "known_error": "In our tests on over 100 crystals, our DFT code's and VASP's mean charges of an element differed by 0.01 e in the median, and by about 0.3 e at most, in perchlorates, where our DFT code's match a calculation with all the electrons."}, "notes": ["Sites are numbered by element in the order of the structure's list, and are given only where an element's atoms differ by 0.05 e or more.", "A Bader charge is not an oxidation state: in a salt it's usually smaller, and in an alloy it also counts how the atoms share the space.", "Our own script averages the atoms' charges, and gives any maximum of the density on a bond between two like atoms of a non-metal or metalloid to those atoms.", "Electrons between the atoms, as in an electride, count as an atom's unless the density has a maximum there."], "structure": {"cell": {"a": 3.82, "b": 7.37, "c": 5.913}, "sites": [["Rh", "2a", 0, 0.081, 0], ["Pd", "2a", 0, 0.321, 0.3826], ["Pd", "2b", 0.5, 0.1852, 0.6695], ["Pd", "2b", 0.5, 0.4172, 0.0592], ["Si", "2a", 0, 0.3637, 0.7925], ["Si", "2b", 0.5, 0.1246, 0.2649]], "relaxed_in": "r²SCAN", "starting_structure": "a calculated one from the Alexandria database"}, "values": {"mean_charges_e": {"Rh": -0.37, "Pd": -0.47, "Si": 0.89}, "charges_of_unlike_sites_e": {"Pd1": -0.53, "Pd2": -0.62, "Pd3": -0.26, "Si1": 0.92, "Si2": 0.87}, "mean_basin_volumes_Å3": {"Rh": 16.1, "Pd": 15.6, "Si": 10.2}}, "ground_state": {"method": "r²SCAN", "program": "our DFT code", "energy_above_hull_meV_per_atom": 15, "magnetic_order": "none"}, "run_times": {"this_property": ["Our DFT code, r²SCAN single point with Bader charges (12 atoms, 540 k-points): 1.7 min on 4 vCPUs (Intel Xeon)."]}}